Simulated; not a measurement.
{"fragment": "CH3C", "formula": "C2H3", "face": "Mo(321)", "about": "Part of a network of reactions for the thermal atomic layer deposition of Mo on itself. The slab was cut from the crystal at rev-vdW-DF2's lattice (a = 3.149 Å), and is 8.2 Å thick, with its lowest 45% of atoms held. It has narrow (110) terraces, between close-packed steps. In rev-vdW-DF2's tests of this slab with Cl, CO and an adatom, a finer k-mesh than the energies' moved an energy of adsorption by up to 0.02 eV (0.9%), a wider cell (where the site was the same) by 0.010 eV (0.5%), and more held layers by 0.007 eV (0.4%), where the percentages are of those energies' mean size.", "method": "Plane-wave PAW DFT. rev-vdW-DF2 made the structures and vibrations, from starts that learned potentials proposed, and r²SCAN+rVV10, optB88-vdW and RPBE are single points on those structures. optB88-vdW is close kin to rev-vdW-DF2, so their agreement shows little, and RPBE has no dispersion, so it binds large fragments too weakly. A star marks what is adsorbed. Each fragment is alone in its cell on a clean face, where a film that grows is crowded and rough. Energies are electronic, with no zero-point energy unless they say so. The slab is Mo66, with its lowest 30 atoms held, in a cell of 1.11 nm² by 25 Å, with a dipole correction. Its k-mesh is 2×2 shifted for structures and 3×3 for energies, which are extrapolated from a Gaussian smearing of 0.2 eV. Each energy had a search for lower electronic states. rev-vdW-DF2's also tested for a magnet, and the other methods have spin only where it found one. Free molecules and solids were relaxed in rev-vdW-DF2 too, in cells and meshes of their own, and each method has one cutoff for them and the slab. Atoms count as bonded within 1.22 times the sum of their covalent radii plus 0.1 Å, and hollows of different stacking aren't told apart. Wavenumbers are with the slab held still, so by the reduced mass the stretch of a bond to one of its atoms is too low, by up to about half where that atom is much the lighter.", "search": "The learned potential PET-MAD relaxed 40 starts, which were made by docking it at random sites. It then tried 16 changes to the lowest. Another learned potential relaxed 96 more starts. DFT relaxed 3 of the proposed structures.", "known_errors": ["Against 9 binding energies of H, O and small molecules on Ru, Rh and Ir, derived from measurements, the mean absolute error was 0.33 eV (29% of the mean size) in rev-vdW-DF2, 0.49 (43%) in r²SCAN+rVV10, 0.33 (29%) in optB88-vdW and 0.29 (25%) in RPBE. In rev-vdW-DF2, all of them were too strong. RPBE's error is mostly that of NH₃ and two alkanes, which it binds too weakly or not at all. In rev-vdW-DF2, 7 differences between them of over 0.2 eV (0.61 on average) were 25% off, and 100% had the right sign. So rev-vdW-DF2 missed our pass mark (0.2 eV and 25%, with differences under 50% off and 85% right in sign). Trends between faces are barely tested. No measured case had a halogen, a precursor or a large ligand, or was on Mo or a compound.", "A random 75 early fragments were searched again, about three times as hard and from another seed. In rev-vdW-DF2 that found a state over 0.1 eV lower (3% of a mean formation energy) in 6 of them, by at most 0.8 eV. The larger ones among them had had about 50 to 65 starts on PET-MAD, where later ones have 112."], "formation_energy_eV": {"reaction": "2 CH4(g) → CH3C* + 2.5 H2(g)", "rev-vdW-DF2": 0.87, "r²SCAN+rVV10": 0.97, "optB88-vdW": 0.95, "RPBE": 1.71, "range": "0.84 eV, 75% of their mean size (0.10 eV without RPBE)", "signs": "agree"}, "in_rev-vdW-DF2": {"bonded": "C to 4 Mo; C to 1 Mo; H to 1 Mo", "bonds_to_the_slab_Å": {"C1–Mo(s)": [2.17, 2.2, 2.2, 2.22], "C2–Mo(s)": [2.53], "H5–Mo(s)": [2.09]}, "own_bonds_Å": {"C1–C2": 1.51, "C2–H3": 1.1, "C2–H4": 1.1, "C2–H5": 1.17}, "bader_charge_e": -0.97, "bader_charges_e": {"C1": -0.94, "C2": -0.03, "H3": 0.04, "H4": 0.04, "H5": -0.08}, "work_function_eV": {"clean": 4.45, "with_it": 4.22}, "d_band_centre_of_the_bonded_atoms_when_clean_eV": -0.2, "largest_move_of_a_slab_atom_Å": 0.18, "wavenumbers_cm-1": "150 211 288 324 357 429 943 958 1042 1284 1369 1476 2290 2928 2987", "poses_and_their_eV_above_it_on_the_structures_mesh": [["C to 4 Mo; C to 1 Mo; H to 1 Mo", 0.0], ["C to 4 Mo; C to 1 Mo; H to 1 Mo", 0.07], ["C to 4 Mo", 0.27]], "structure_Å": "C1 0.00 0.00 0.18; C2 -0.22 -0.17 1.66; H3 -0.65 0.73 2.13; H4 0.68 -0.48 2.21; H5 -1.03 -0.97 1.93; Mo(s) -1.31 0.71 -1.43; Mo(s) 0.79 -1.22 -1.47; Mo(s) 1.60 1.20 -0.68; Mo(s) -1.18 -1.88 0.06"}, "run_times": ["a search for a fragment's poses with the learned potential PET-MAD (71 atoms): 226 s on 16 vCPUs (Intel Xeon).", "relaxations with a learned potential, and not DFT (71 atoms): 11 s on one shared H100.", "rev-vdW-DF2 relaxation of a slab, 4 runs (66 to 71 atoms): 29 to 203 s each on 16 vCPUs (AMD EPYC).", "rev-vdW-DF2 single point on a slab, with a search for lower electronic states, 3 runs (66 to 71 atoms): 16 to 708 s each on 16 vCPUs (AMD EPYC, Intel Xeon).", "r²SCAN+rVV10 single point on a slab, with a search for lower electronic states, 2 runs (66 to 71 atoms): 117 to 195 s each on 16 vCPUs (AMD EPYC, Intel Xeon).", "optB88-vdW single point on a slab, with a search for lower electronic states, 2 runs (66 to 71 atoms): 36 to 114 s each on 16 vCPUs (AMD EPYC, Intel Xeon).", "RPBE single point on a slab, with a search for lower electronic states, 2 runs (66 to 71 atoms): 34 to 46 s each on 16 vCPUs (AMD EPYC).", "rev-vdW-DF2 force constants of an adsorbate by finite differences in the DFT code (71 atoms): 417 s on 16 vCPUs (AMD EPYC)."]}